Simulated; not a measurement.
{"formula": "CH5ClN6", "space_group": "P2_1/c", "property": "Bader charges", "method": {"name": "r²SCAN+rVV10, with Bader's analysis of the density", "program": "our DFT code", "known_error": "In our tests on over 100 crystals, our DFT code's and VASP's mean charges of an element differed by 0.01 e in the median, and by about 0.3 e at most, in perchlorates, where our DFT code's match a calculation with all the electrons."}, "notes": ["Sites are numbered by element in the order of the structure's list, and are given only where an element's atoms differ by 0.05 e or more.", "A Bader charge is not an oxidation state: in a salt it's usually smaller, and in an alloy it also counts how the atoms share the space.", "Our own script averages the atoms' charges, and gives any maximum of the density on a bond between two like atoms of a non-metal or metalloid to those atoms.", "The remaining notes are on the crystal's structure and ground state.", "In a crystal of molecules, the gap in r²SCAN+rVV10 was typically 35 to 45% narrower than by G₀W₀ in our tests."], "structure": {"cell": {"a": 4.747, "b": 23.804, "c": 5.794, "beta": 125.82}, "sites": [["C", "4e", 0.2525, 0.0901, 0.2745], ["H", "4e", 0.3589, 0.0406, 0.6267], ["H", "4e", 0.2436, 0.6927, 0.1021], ["H", "4e", 0.2829, 0.6194, 0.8885], ["H", "4e", 0.3599, 0.1995, 0.3307], ["H", "4e", 0.3984, 0.1763, 0.0695], ["N", "4e", 0.0264, 0.5924, 0.4927], ["N", "4e", 0.1094, 0.5268, 0.2746], ["N", "4e", 0.2038, 0.0501, 0.4109], ["N", "4e", 0.2422, 0.5525, 0.5117], ["N", "4e", 0.4467, 0.6198, 0.1077], ["N", "4e", 0.5053, 0.1755, 0.2868], ["Cl", "4e", 0.2754, 0.1981, 0.6773]], "relaxed_in": "r²SCAN+rVV10", "starting_structure": "a measured one from the Crystallography Open Database"}, "values": {"mean_charges_e": {"C": 1.62, "H": 0.52, "N": -0.58, "Cl": -0.75}, "charges_of_unlike_sites_e": {"H1": 0.57, "H2": 0.51, "H3": 0.51, "H4": 0.49, "H5": 0.51, "N1": -0.75, "N2": -0.06, "N3": -0.88, "N4": -0.13, "N5": -0.85, "N6": -0.79}, "mean_basin_volumes_Å3": {"C": 5.2, "H": 2.5, "N": 13.1, "Cl": 35.5}}, "ground_state": {"method": "r²SCAN+rVV10", "program": "our DFT code", "energy_above_hull_meV_per_atom": 292, "magnetic_order": "none"}, "run_times": {"this_property": ["Our DFT code, r²SCAN+rVV10 single point with Bader charges (52 atoms, 80 k-points): 58 s on 16 vCPUs (Intel Xeon)."]}}